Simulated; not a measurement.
{"material": "amorphous Ti₇₂Si₂₈ oxide", "nominal_atomic_percent": {"O": 66.67, "Si": 9.33, "Ti": 24.0}, "how_its_cells_were_made": "The learned potential PET-MAD-S 1.6 cooled 6 melts of about 100 atoms (starting temperature 3200 to 3700 K) at 71 to 81 K/ps, with its pressure corrected to DFT's, to 45% of their starting temperature, and then to 300 K in a few ps. VASP, in r²SCAN+rVV10 without spin, then relaxed each glass's atoms and volume at 0 K. Springs kept the hot anions from pairing. So fast a quench leaves more disorder than a real glass has, and the composition may really crystallise or unmix.", "cell": "Number 4 of 6. One cell's values scatter about the glass's.", "atoms_in_the_cell": {"O": 66, "Si": 9, "Ti": 24}, "structure": {"method": "A learned potential's quench, last relaxed in r²SCAN+rVV10 by our DFT code.", "cubic_cell_side_angstrom": 10.514, "positions_angstrom": {"O": [[3.0, 1.06, 1.06], [8.76, 1.26, 10.26], [6.93, 5.36, 4.51], [1.23, 2.52, 8.1], [9.04, 8.34, 1.48], [4.82, 2.65, 8.28], [5.46, 2.52, 5.67], [9.02, 6.93, 4.68], [3.3, 8.85, 6.84], [4.93, 5.97, 6.48], [3.12, 7.33, 4.34], [2.73, 3.82, 9.97], [7.88, 1.42, 4.65], [6.65, 0.82, 8.3], [1.53, 5.08, 7.62], [5.63, 8.74, 8.23], [10.33, 9.13, 3.85], [5.03, 5.1, 0.29], [3.61, 0.94, 6.7], [0.96, 1.7, 0.06], [4.33, 2.82, 1.37], [7.72, 9.34, 9.7], [9.76, 3.8, 9.49], [10.17, 0.77, 5.16], [6.7, 5.47, 1.92], [9.28, 9.23, 6.67], [3.1, 3.46, 6.41], [8.4, 5.77, 10.25], [9.3, 5.73, 2.29], [6.41, 6.0, 8.88], [0.86, 5.77, 10.21], [7.24, 3.53, 8.67], [9.13, 0.56, 2.07], [0.05, 9.78, 10.05], [9.31, 3.52, 3.99], [9.5, 1.33, 7.49], [4.4, 5.2, 3.58], [5.88, 7.85, 0.72], [5.53, 7.86, 3.3], [1.72, 2.01, 3.17], [3.52, 7.12, 1.58], [7.75, 6.53, 7.02], [6.28, 2.17, 0.06], [3.69, 6.69, 9.16], [2.92, 4.72, 1.71], [0.75, 7.54, 5.85], [4.3, 1.38, 3.34], [1.61, 9.78, 2.06], [4.32, 9.71, 2.07], [0.98, 7.13, 2.98], [7.78, 9.15, 3.78], [2.81, 9.53, 9.79], [8.67, 3.94, 6.73], [1.68, 4.85, 4.06], [5.67, 10.33, 4.75], [5.29, 10.38, 10.25], [6.57, 0.84, 2.19], [0.62, 3.81, 1.69], [6.21, 7.91, 5.6], [1.31, 7.64, 8.45], [6.44, 3.25, 3.01], [0.58, 3.21, 5.72], [2.39, 10.07, 4.72], [1.2, 10.36, 7.06], [9.8, 6.2, 7.96], [8.52, 3.55, 1.41]], "Si": [[0.77, 6.13, 8.6], [4.27, 2.42, 6.77], [2.67, 10.24, 6.35], [10.17, 0.08, 6.66], [6.33, 9.93, 9.1], [1.6, 3.6, 6.97], [4.74, 8.18, 1.84], [6.27, 2.29, 8.92], [6.29, 8.93, 4.35]], "Ti": [[9.02, 9.82, 0.37], [2.34, 2.93, 0.96], [8.14, 5.1, 8.36], [1.48, 8.29, 4.45], [9.43, 7.39, 6.35], [2.63, 6.1, 3.1], [9.19, 2.63, 5.76], [2.75, 0.48, 3.0], [3.24, 5.51, 10.49], [7.85, 1.9, 1.18], [5.09, 4.31, 2.08], [1.63, 10.36, 0.35], [6.03, 7.11, 7.41], [6.6, 6.25, 0.22], [9.62, 7.53, 2.99], [10.3, 2.13, 9.17], [2.99, 8.25, 8.55], [5.4, 6.25, 4.77], [9.0, 0.03, 3.81], [9.88, 4.82, 0.67], [0.69, 3.47, 3.65], [5.01, 0.93, 1.19], [7.9, 4.58, 3.15], [5.98, 1.58, 4.2]]}}, "density": {"method": "The volume that VASP's r²SCAN+rVV10 gave after the learned potential's quench.", "known_error": "It was 4% from the measured density (root mean square) in 45 oxide glasses and dense films.", "g_per_cm3": 3.51}, "thermal_conductivity": {"method": "Calculated by the harmonic theory of Allen and Feldman, in r²SCAN+rVV10 without spin, by our plane-wave PAW DFT code. That relaxed the cell's atoms again at its volume, to 0.003 eV/Å, and found its force constants by perturbation theory, at 500 eV and Γ. They were interpolated to 4×4×4 wavevectors, with the long-ranged forces of the Born charges. A mode's diffusivity sums its couplings to the others by the heat flux, and we gave that sum's delta function a Gaussian's standard deviation of 1.3 meV, which is four spacings of the lower half of the modes. The modes have Bose–Einstein statistics, and the structure is frozen at every temperature. Anharmonicity, the long free paths of sound waves, any electrons' heat and a film's interfaces are left out.", "known_error": "It usually reads low, and it failed its check on films. For about 55 bulk oxide glasses at room temperature, it gave a median 0.8 of the measured value, and 0.65 to 1.1 for eight in ten. About a quarter of those were measured as diffusivities, which we multiplied by our own heat capacities. For 19 oxide and nitride films the median was 0.8 too, but that range was 0.5 to 1.6, and it predicted the changes between one laboratory's films no better than assuming none. In–Zn and In–Ga–Zn oxides read 0.45 to 0.75, and no oxide of Hf or Zr could be checked. Other temperatures are nearly unchecked, and the cold values can be much lower still, as Si₃N₄'s was at 100 K.", "at_300_k_w_per_m_k": 1.1, "along_x_y_and_z_at_300_k_w_per_m_k": [1.13, 1.12, 1.06], "by_temperature_w_per_m_k": {"100 K": 0.487, "150 K": 0.717, "200 K": 0.886, "250 K": 1.01, "300 K": 1.1, "400 K": 1.22, "500 K": 1.29, "600 K": 1.34}}, "dielectric_response": {"method": "Perturbation theory in r²SCAN+rVV10 by our DFT code, on a shifted 2×2×2 mesh, with the ions' part from the harmonic modes at Γ. One soft mode can dominate that part in a cell.", "known_error": "These weren't themselves checked against measurements. In 356 oxide cells both constants were a median 2% above those of a method in VASP, whose static constant erred by about 25% against measured oxides. That one was 1.6 to 1.8 times too high for five of nine films with much La or Zr, and only 0.4 to 0.6 of the four highest measured constants, those of Nb₂O₅, SrTa₂O₆, LaLuO₃ and a bismuth borate.", "electronic_dielectric_constant": 4.49, "static_dielectric_constant": 20.0, "mean_born_charges_e": {"O": -2.33, "Si": 3.87, "Ti": 4.97}}, "run_times": ["r²SCAN+rVV10 relaxation, perturbation theory with a field and Allen–Feldman sums in our DFT code (99 atoms): 516 s on 16 vCPUs (AMD EPYC)."]}